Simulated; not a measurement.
{"formula": "La3Mg4Cu4", "space_group": "Immm", "property": "optical response and colour of a metal", "method": {"name": "r²SCAN", "program": "dft", "known_error": "In our tests on 21 metals, its reflectance near 633 nm missed the measured one by 4 percentage points in the median, but by 19 to 28 in copper, TiN and AuAl₂, and in an earlier test by 38 in VN."}, "notes": ["The spectrum is that of independent particles, without local fields or spin–orbit coupling. The free electrons' damping isn't calculated, but taken as 0.1 eV. The transitions between bands are smeared by 0.1 eV, and their lifetimes, which would smooth peaks and dips, are left out.", "A reflectance is a flat surface's at normal incidence, and the colour is that of its mirror reflection in daylight. They and ε are means over polarisations. The film is free-standing and has that mean ε, and the sunlight is AM1.5G. The sphere is far smaller than the wavelength, and a value for a range is a mean over photon energy.", "r²SCAN puts the filled d bands of Cu too high, so any transitions from them begin too low, in a true metal by some tenths of an eV. r²SCAN misplaces the f levels of La, so the transitions from or to them are unreliable.", "The lowest plasmon is taken as the first energy at which ε₁ rises through zero with an ε₂ under 2, or under 5 if that zero is sharp. The strongest peak of energy loss can lie far higher. Over 8 eV ε₁ often grazes zero, so the plasmon can be many eV wide, and another zero could have counted. Its energy hasn't been tested against measurement."], "values": {"unscreened_plasma_energy_of_free_electrons_eV": 3.42, "least_unscreened_plasma_energy_over_polarisations_eV": 3.04, "polarisation_of_plasmon_and_onset": "along a", "lowest_plasmon_eV": 11.26, "interband_onset_eV": null, "reflectance_percent": {"450 nm": 60, "550 nm": 66, "633 nm": 68, "650 nm": 67}, "permittivity_at_633_nm": {"ε1": -12, "ε2": 19}, "interband_ε2": {"0.5 eV": 91, "0.75 eV": 58, "1 eV": 42, "1.25 eV": 33, "1.5 eV": 24, "2 eV": 17, "3 eV": 7.2, "5 eV": 5.7}, "plasmonic_quality_−ε1/ε2_at_633_nm": 0.67, "colour_CIELAB": {"L*": 85, "a*": -1, "b*": 6, "C*": 6}, "sunlight_absorbed_by_an_opaque_piece_percent": 32, "daylight_through_a_10_nm_film_percent": 29, "width_of_hyperbolic_range_eV": 0.0, "absorption_of_a_small_sphere_in_water_um2_per_um3": {"400 to 700 nm": 23, "700 to 1350 nm": 4.6}, "mean_interband_ε2_from_800_to_2500_nm": 46}, "structure": {"cell": {"a": 3.997, "b": 8.239, "c": 15.105}, "sites": [["La", "2a", 0, 0, 0], ["La", "4j", 0.5, 0, 0.3878], ["Mg", "8l", 0, 0.3123, 0.3234], ["Cu", "4h", 0, 0.2042, 0.5], ["Cu", "4i", 0, 0, 0.2351]], "relaxed_in": "r²SCAN", "starting_structure": "a calculated one from the Alexandria database"}, "ground_state": {"method": "r²SCAN", "program": "dft", "energy_above_hull_meV_per_atom": 50, "magnetic_order": "none"}, "notes_on_the_results": {"notes": ["The free electrons' plasma energy is 3.42 eV (4.1 along a, 3.1 along b and 3.0 along c). The plasmon is given for light polarised along a, where the crystal conducts best. With the transitions between bands, the lowest plasmon lies at 11.26 eV, where that polarisation's ε₁ rises through zero and ε₂, with the free electrons' part, is 0.46.", "For light polarised along a, the ε₂ of the transitions between bands is already over 1 at 0.3 eV, the lowest energy that is looked at, so no onset is given. A clear window, in which it stays under 1 just above the plasmon, is looked for only where the plasmon lies under 5 eV.", "At 633 nm, depending on the polarisation, it reflects 69% along a, 64% along b and 71% along c, a contrast of 7 points.", "The absorption of a small sphere of it in water has no strong, clear peak between 0.5 and 5 eV, but rises to 84 μm² per μm³ by 5 eV. The sphere's plasmon needs ε₁ near −3.5 and a small ε₂."]}, "run_times": {"this_property": ["r²SCAN single point with independent-particle optics (11 atoms, 288 k-points, 144-point k-mesh for the optics, 183 bands, k·p interpolation between the k-points): 2.3 min on 4 vCPUs (AMD EPYC)."]}}